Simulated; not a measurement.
{"series": "C6H6* → cyclo[CCHCHCHCHCH]* + H* (C6H6 is benzene, C6H6) on CsCl-type RuSi(110)", "what_changes": "the layer that covers the face", "about": "These values are gathered from the members' own records, and the series may have further members that aren't given here. A pair of members is compared in the methods that have both. The methods disagree on it if two put it in opposite orders, each by more than any stated margin, and it's otherwise too close to tell if one is within that margin. Signs are counted likewise. A percentage is null where the mean size is within the margin. Agreement between methods doesn't show that they're right.", "quantities": [{"quantity": "the top above the free molecule, in eV", "methods_and_checks": ["Plane-wave PAW DFT. rev-vdW-DF2 made the structures and vibrations, from starts that learned potentials proposed, and r²SCAN+rVV10, optB88-vdW and RPBE are single points on those structures. optB88-vdW is close kin to rev-vdW-DF2, so their agreement shows little. RPBE has no dispersion, so it binds large fragments too weakly, to the slab and to each other. A star marks what is adsorbed. Energies are electronic, with no zero-point energy unless they say so. PET-MAD ran with D3 dispersion. A covered cell keeps its whole layer, and no barrier to getting through that is counted. Against 15 barriers of small molecules on Ru, Rh, Ir and NiAl, derived from measurements (three are those of functionals that match molecular beams, one of them RPBE), the mean absolute error was 0.41 eV (46% of the mean size) in rev-vdW-DF2, 0.50 (55%) in r²SCAN+rVV10, 0.35 (39%) in optB88-vdW and 0.16 (18%) in RPBE. On average rev-vdW-DF2 put the 7 from the gas 0.56 eV (77%) too low, the 5 splittings on the surface 0.29 eV (31%) too low and the 3 recombinations 0.28 eV (22%) too high. In rev-vdW-DF2, 29 differences between them of over 0.2 eV (0.87 on average) were 58% off, and 86% had the right sign. So rev-vdW-DF2 missed our pass mark (0.2 eV and 25%, with differences under 50% off and 85% right in sign). RPBE met it. Trends between faces are barely tested. No measured case had a halogen, a precursor or a large ligand, or was on Mo or a silicide. That check is of clean faces. Among spectators only two values were checked, water's binding among O on Ru and CO's barrier to burning among O on Rh (with 0.44 of a layer, against the measured 0.5), and the mean absolute error was 0.18 eV (20% of the mean size) in rev-vdW-DF2, 0.33 (37%) in r²SCAN+rVV10, 0.18 (21%) in optB88-vdW and 0.27 (30%) in RPBE. These are too few for a pass."], "members": [{"member": "none", "rev-vdW-DF2": 0.38, "r²SCAN+rVV10": 0.35, "optB88-vdW": 0.47, "RPBE": 1.57}, {"member": "Si*, 14 in the cell, or 14.4 a nm²", "note": "Its own record lists doubts.", "rev-vdW-DF2": 0.85, "r²SCAN+rVV10": 0.84, "optB88-vdW": 0.81, "RPBE": 1.58}], "agreement": {"margin": 0.05, "all methods but RPBE": {"on_each_member's_sign": {"agree": 2, "disagree": 0}, "on_each_pair's_order": {"agree": 1, "disagree": 0}}, "all methods": {"on_each_member's_sign": {"agree": 2, "disagree": 0}, "on_each_pair's_order": {"agree": 0, "disagree": 0, "too_close_to_tell": 1}}, "r²SCAN+rVV10 against rev-vdW-DF2": {"on_each_member's_sign": {"agree": 2, "disagree": 0}, "on_each_pair's_order": {"agree": 1, "disagree": 0}, "mean_difference": -0.02, "mean_absolute_difference_as_percent_of_the_mean_size": 3.3, "mean_absolute_difference_in_changes_between_members_as_percent_of_their_mean_size": 4.3}, "optB88-vdW against rev-vdW-DF2": {"on_each_member's_sign": {"agree": 2, "disagree": 0}, "on_each_pair's_order": {"agree": 1, "disagree": 0}, "mean_difference": 0.025, "mean_absolute_difference_as_percent_of_the_mean_size": 10.6, "mean_absolute_difference_in_changes_between_members_as_percent_of_their_mean_size": 27.7}, "RPBE against rev-vdW-DF2": {"on_each_member's_sign": {"agree": 2, "disagree": 0}, "on_each_pair's_order": {"agree": 0, "disagree": 0, "too_close_to_tell": 1}, "mean_difference": 0.96, "mean_absolute_difference_as_percent_of_the_mean_size": 156.1, "mean_absolute_difference_in_changes_between_members_as_percent_of_their_mean_size": 97.9}}}]}